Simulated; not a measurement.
{"material": "amorphous Ge₃₇Se₆₃", "family": "infrared chalcogenide glasses", "design": {"base": "Ge", "second": "Se", "second_percent": 63, "third": null, "third_percent": 0, "fourth": null, "fourth_percent": 0}, "nominal_atomic_percent": {"Ge": 37.0, "Se": 63.0}, "method": "One cell of this glass, which learned potentials quenched from the melt and DFT then relaxed. One cell's values scatter about the glass's. The melts were cooled under a load, which was chosen to bring six trial glasses near their measured densities. So fast a quench leaves more disorder than a real glass has, and the composition may really crystallise or unmix. VASP then calculated the cells in r²SCAN+rVV10 at one k-point, without spin. A learned potential proposes how the ions follow a strain or a field, and directions in which it slides are pinned. That can leave one cell's modulus a fifth too high. The moduli are Voigt's averages, an upper bound. Neighbours are counted within 0.4 Å of the sum of their covalent radii but not across four-membered rings, and their means are over the atoms. The mean bond length averages each kind of bond's median. The formation energy is from the elements' crystals and molecules, with no correction. The electrons' responses are plain r²SCAN's. The spectrum is of independent electrons on a finer mesh, with the empty bands raised by HSE06's shift. Tauc's line is fitted where α is 100,000 to 400,000 per cm. The index is at 1550 nm, from that spectrum alone. The index leaves out the defects' absorption, below the Tauc gap or under 0.25 eV in r²SCAN. A nearly gapless cell's index can be a fifth from the others'.", "check_against_measurements": {"summary": "Against measurements on chalcogenide films and glasses, this method's mean error, and its root-mean-square error in a change, were: density 3% low and 4% (32 cases, and 1 with no value); Young's modulus 14% low and 20% (32 cases); index 7% high and 11% (18 cases); dielectric constant κ 4% high and 24% (8 cases, and 2 with no value); Tauc gap 22% low and 29% (27 cases). Over amorphous materials of all sorts, they were 1% high and 2% for 50 bond lengths, and 1% high and 13% for 53 coordination numbers. Between like materials the Tauc gap did no better than predicting no change. There were too few cases to judge dielectric constant κ. No formation energy or thermal conductivity was compared.", "properties": {"density": {"bar": "met", "least_change_taken_as_resolved": "10%"}, "Young's modulus": {"bar": "missed, with an error in a change of 20%, against a bar of 13% and 44% for predicting no change", "least_change_taken_as_resolved": "22%"}, "refractive index": {"bar": "missed, with an error in a change of 11%, against a bar of 3.5% and 22% for predicting no change", "least_change_taken_as_resolved": "13%"}, "mean bond length": {"bar": "missed, with an error in a change of 2.7% among films, against a bar of 2% and 22% for predicting no change", "least_change_taken_as_resolved": "4%"}, "mean coordination number": {"bar": "missed, with an error in a change of 13% (15% among films), against a bar of 10% and 69% for predicting no change", "least_change_taken_as_resolved": "17%"}}, "failed": {"Tauc gap, between like materials": "an error in a change of 29%, against a bar of 9% and 24% for predicting no change"}}, "atoms_in_the_cell": {"Ge": 37, "Se": 63}, "density_g_per_cm3": 4.307, "youngs_modulus_gpa": 19.871, "mean_coordination": 2.7, "mean_bond_length_angstrom": 2.397, "formation_energy_ev_per_atom": -0.192, "bulk_modulus_gpa": 14.536, "shear_modulus_gpa": 7.81, "failures": [], "structure_from_the_learned_potential": {"cubic_cell_side_angstrom": 14.271, "positions_angstrom": {"Ge": [[13.253, 12.044, 4.489], [8.168, 3.199, 4.892], [4.141, 0.487, 14.266], [13.563, 10.928, 1.137], [6.583, 13.327, 9.504], [3.506, 6.388, 10.302], [4.016, 0.803, 7.694], [12.792, 7.517, 1.812], [6.867, 10.327, 10.887], [10.882, 1.59, 13.788], [8.17, 8.179, 13.183], [6.287, 4.471, 3.702], [0.004, 2.658, 14.127], [5.885, 7.791, 4.735], [8.324, 10.307, 4.212], [1.826, 3.685, 11.162], [1.413, 13.097, 6.308], [2.982, 7.821, 7.144], [12.598, 13.489, 8.146], [3.702, 11.508, 8.355], [3.624, 4.087, 12.957], [0.004, 4.748, 2.628], [10.725, 6.304, 9.091], [3.068, 3.115, 2.278], [6.638, 1.356, 2.574], [7.284, 2.433, 8.333], [9.713, 3.144, 1.853], [5.973, 9.748, 1.593], [2.769, 11.25, 0.296], [8.441, 5.049, 10.815], [10.517, 10.242, 13.541], [9.813, 13.147, 11.676], [10.788, 10.863, 6.677], [0.576, 0.79, 9.347], [0.083, 6.572, 9.575], [9.402, 7.503, 6.05], [2.155, 7.978, 1.588]], "Se": [[0.204, 9.291, 2.63], [9.506, 12.139, 5.14], [4.829, 6.013, 12.211], [0.299, 12.714, 9.288], [1.77, 1.633, 7.427], [4.748, 7.643, 8.762], [3.934, 10.794, 2.356], [9.008, 3.458, 7.126], [9.315, 1.251, 12.091], [10.882, 12.022, 8.746], [5.072, 2.162, 12.855], [8.197, 5.799, 13.084], [13.374, 2.628, 2.125], [10.194, 4.095, 3.919], [0.38, 6.122, 0.669], [6.185, 7.506, 2.381], [9.696, 8.496, 0.661], [6.675, 3.553, 10.347], [12.601, 1.444, 8.992], [4.107, 13.113, 6.351], [11.903, 11.957, 2.508], [1.226, 12.492, 3.951], [2.136, 1.166, 1.226], [7.224, 12.666, 11.712], [6.197, 10.043, 5.291], [7.784, 11.206, 2.108], [8.004, 0.809, 4.381], [12.855, 9.917, 13.353], [8.446, 6.952, 9.418], [12.345, 7.815, 9.975], [13.899, 4.461, 10.686], [0.814, 12.565, 0.421], [1.692, 1.319, 11.336], [9.328, 9.269, 7.627], [10.757, 3.959, 14.171], [12.995, 0.766, 13.225], [0.833, 6.692, 7.281], [11.2, 6.112, 6.742], [1.618, 7.706, 10.924], [10.104, 0.835, 1.65], [9.39, 9.448, 11.496], [6.016, 9.266, 13.484], [3.117, 4.296, 9.283], [12.734, 14.01, 5.817], [10.61, 4.231, 10.29], [1.855, 4.121, 4.005], [4.742, 2.275, 3.767], [5.345, 2.62, 6.966], [2.845, 10.09, 6.514], [2.27, 9.163, 13.648], [8.257, 0.28, 8.417], [13.078, 6.217, 3.946], [3.746, 6.817, 5.099], [9.876, 12.426, 14.063], [7.271, 3.417, 1.478], [5.981, 13.857, 1.217], [12.925, 10.16, 5.935], [3.84, 12.739, 12.999], [3.754, 4.901, 0.921], [6.368, 11.234, 8.427], [7.286, 6.381, 6.054], [4.57, 0.246, 9.919], [9.768, 8.415, 3.922]]}}, "structure_relaxed_by_dft": {"cubic_cell_side_angstrom": 14.349, "positions_angstrom": {"Ge": [[13.362, 12.18, 4.652], [8.151, 3.191, 5.018], [4.261, 0.479, 0.025], [13.779, 10.973, 1.254], [6.602, 13.441, 9.67], [3.292, 6.373, 10.394], [4.031, 0.834, 7.827], [12.972, 7.655, 1.857], [7.002, 10.4, 11.003], [10.974, 1.613, 13.96], [8.312, 8.199, 13.293], [6.254, 4.427, 3.827], [0.171, 2.686, 14.135], [5.997, 7.812, 4.745], [8.494, 10.246, 4.164], [1.027, 4.035, 11.062], [1.769, 12.886, 6.589], [3.085, 8.043, 7.141], [12.504, 13.501, 8.21], [3.89, 11.585, 8.26], [3.384, 3.964, 12.974], [0.044, 4.798, 2.596], [10.785, 6.411, 9.146], [3.142, 3.175, 2.273], [6.598, 1.307, 2.726], [7.247, 2.539, 8.51], [9.686, 3.117, 1.955], [6.105, 9.714, 1.586], [2.873, 11.253, 0.27], [8.527, 5.14, 10.942], [10.731, 10.249, 13.619], [9.975, 13.234, 11.757], [10.811, 10.908, 6.707], [0.45, 0.687, 9.454], [14.265, 6.732, 9.187], [9.517, 7.466, 6.057], [2.3, 7.946, 1.478]], "Se": [[0.415, 9.331, 2.69], [9.614, 12.135, 5.064], [4.567, 6.066, 12.328], [0.05, 12.68, 9.408], [1.698, 1.275, 7.377], [4.508, 7.928, 9.03], [4.031, 10.703, 2.32], [8.984, 3.499, 7.246], [9.411, 1.223, 12.25], [10.701, 12.102, 8.771], [5.21, 2.098, 13.028], [7.965, 5.871, 13.161], [13.496, 2.702, 2.017], [10.168, 4.1, 4.02], [0.403, 6.201, 0.642], [6.293, 7.482, 2.387], [9.965, 8.414, 0.598], [6.72, 3.648, 10.536], [12.533, 1.358, 9.081], [4.374, 13.316, 6.358], [12.096, 11.998, 2.59], [1.265, 12.716, 4.189], [2.254, 1.164, 1.261], [7.358, 12.739, 11.844], [6.377, 10.07, 5.278], [7.964, 11.119, 2.036], [8.021, 0.8, 4.515], [13.091, 9.973, 13.512], [8.477, 7.014, 9.5], [12.358, 8.084, 9.744], [13.628, 4.485, 9.028], [0.977, 12.616, 0.625], [1.589, 1.507, 11.265], [9.332, 9.28, 7.56], [10.67, 3.975, 0.001], [13.085, 0.905, 13.23], [0.84, 7.305, 7.031], [11.257, 6.037, 6.81], [1.228, 7.411, 11.023], [10.179, 0.823, 1.749], [9.528, 9.453, 11.574], [6.138, 9.285, 13.563], [2.867, 4.336, 9.382], [12.584, 14.085, 5.893], [10.766, 4.443, 10.5], [1.883, 4.189, 3.985], [4.727, 2.297, 3.907], [5.271, 2.747, 7.192], [3.317, 10.23, 6.262], [2.307, 9.213, 13.629], [8.21, 0.379, 8.553], [13.085, 6.216, 3.891], [3.869, 6.86, 5.195], [10.068, 12.434, 14.132], [7.244, 3.372, 1.617], [5.963, 13.854, 1.418], [13.024, 10.278, 6.085], [3.948, 12.776, 13.116], [3.893, 4.884, 0.895], [6.552, 11.349, 8.549], [7.362, 6.403, 6.1], [4.521, 0.214, 10.065], [9.939, 8.334, 3.918]]}}, "run_times": ["melt and quench on a learned NEP in LAMMPS, and an anneal on PET-MAD-S 1.6, 6 runs (100 atoms): 695 to 2,226 s each on 4 vCPUs (AMD EPYC, Intel Xeon).", "r²SCAN+rVV10 relaxation in VASP, 6 runs (100 atoms): 314 to 1,450 s each on 16 vCPUs (AMD EPYC, Intel Xeon).", "r²SCAN response to a field in VASP, 4 runs (100 atoms): 1,008 to 1,135 s each on 16 vCPUs (Intel Xeon).", "r²SCAN+rVV10 force constants in VASP, 4 runs (100 atoms): 441 to 494 s each on 16 vCPUs (AMD EPYC, Intel Xeon).", "r²SCAN+rVV10 elastic constants in VASP, 6 runs (100 atoms): 695 to 1,020 s each on 16 vCPUs (AMD EPYC, Intel Xeon).", "HSE06 levels in VASP, 4 runs (100 atoms): 159 to 249 s each on 16 vCPUs (AMD EPYC, Intel Xeon).", "r²SCAN optical spectrum in VASP, 4 runs (100 atoms): 367 to 663 s each on 16 vCPUs (AMD EPYC, Intel Xeon)."]}